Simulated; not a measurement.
{"film": "silicon-rich hydrogenated amorphous silicon nitride (SiN:H) with 13% H", "guest": "Ba", "method": "Plane-wave PAW DFT in our DFT code, at Γ, in fixed periodic cells with one added atom of the guest. Many starts were proposed by a learned potential, and r²SCAN found every structure here, with a cutoff of 330 eV, coarse grids and a held total spin. Energies are single points at those structures, with a free spin and the program's search for lower electronic states, in r²SCAN, r²SCAN+rVV10 and PBEsol at 570 eV, and in HSE06 and DD-PBE0 at 510 eV. (The cutoffs are smooth, and the program's warnings quote their upper ends, 10% higher.) Another method may prefer another site, spin or path than r²SCAN's. DD-PBE0 is PBE0 with 1/ε∞ of exact exchange, here 0.25. A full shell with a wide gap was tested for a magnetic state only in r²SCAN. There is no spin–orbit coupling, and no thermal or zero-point term. A cell's highest filled and lowest empty Kohn–Sham levels are given where they lie at the guest, shifted for its images, which can put them outside the gap.", "cells": "The film is modelled by 5 periodic cells, with no surface, which were chosen from 12 for a low energy and a wide gap. Each was built from chosen groups, with no dangling bond, by Wooten, Winer and Weaire's bond switching on our own rough springs, at a chosen 2.6 g/cm³, so its chemistry is assumed, and a deposited film has more defects. The learned potential PET-MAD-S 1.6 then relaxed each, with or without a brief anneal, and kept whichever of 50 or more local disturbances lowered it, and r²SCAN+rVV10 relaxed it to zero stress. This record uses 2 of them.", "check_against_measurements": "We found no measured energy of solution or charge level to check these against. Ten ions' bonds in silica, two silicate glasses and As₂Se₃ were a mean of 3.7% from those in X-ray absorption, and mostly too long, which missed our mark of 3%. The measured ions have compensating charges nearby, which these lack, and six are in a glass of another composition.", "known_errors": "Cells scatter by a median 0.14 eV, and in 10 trials another seed's first search moved the stablest energy by a mean of 0.15 eV (each about 6% of a typical one), and at worst by 0.65 eV. In cells four times as large, 9 energies at charge +1 moved by a mean of 0.02 eV (about 1%), 16 at +2 by 0.10 eV (2%), and 10 at higher charges by 0.25 eV (5%), and at worst by 0.53 eV. About a tenth of charged sites have a potential that is centred away from the guest, and can be further off. VASP's r²SCAN, at the same structures, differed from 21 energies of solution by a mean of 0.04 eV (1.5%). A search twice as hard found a site over 0.1 eV lower for 16 of 81 charges, and ended that much higher for 3. Real films have rarer and deeper sites, and other defects, than a few small cells do, and their density may differ.", "film_alone": {"atoms_in_a_cell": {"Si": 52, "N": 56, "H": 16}, "density_g_per_cm3": 2.63, "r²SCAN_permittivity_at_Γ_as_a_median_of_three_cells": {"static": 7.06, "optical": 4.07}, "gap_at_Γ_eV": {"r²SCAN": 2.62, "r²SCAN+rVV10": 2.59, "PBEsol": 2.21, "HSE06": 3.29, "DD-PBE0": 4.03}, "flaws_summed_over_these_cells": {"Si with 3 bonds": 2}}, "definitions": "An energy of solution is that of moving one atom from its own crystal (bcc Ba, relaxed in each semilocal method on a dense mesh), or from the vacuum, to the lowest site found in a cell. Any electrons go to or from the middle of that method's gap. A real contact sets another Fermi level, and each eV higher adds the charge × 1 eV, so a negative energy needn't mean that the metal dissolves. A charge is the whole cell's, and needn't be the guest's oxidation state. Its images are corrected by Kumagai and Oba's scheme. Charges from 0 to +2 were tried. A learned potential relaxed over 100 starts in a cell, in its voids and its bonds, and at each charge r²SCAN relaxed the lowest few and some others. The guest replaces no atom, so a slow reaction with the film could end lower. A charge has values only if r²SCAN leaves no loose electron, hole or spin in the film in at least half of the cells, though the film's own bonds may take up or give a pair of electrons. A level under 0 or over the gap lies in a band. Two of the film's atoms count as bonded up to 0.33 Å over their covalent radii's sum, unless both are Si, Ge, B or P and they share two or more N, O or C neighbours. A bond is listed as broken or made only if their distance also changes by over 0.5 Å, and a metal's contacts with metals, Si or Ge aren't listed.", "stablest_charge_at_mid-gap": {"r²SCAN": "+2", "r²SCAN+rVV10": "+2", "PBEsol": "+2", "HSE06": "+2", "DD-PBE0": "+2"}, "its_mean_energy_of_solution_eV": {"from_its_crystal": {"r²SCAN": -1.6, "r²SCAN+rVV10": -1.94, "PBEsol": -1.59}, "from_the_free_atom": {"r²SCAN": -3.61, "r²SCAN+rVV10": -4.13, "PBEsol": -3.71, "HSE06": -3.24, "DD-PBE0": -3.28}}, "references'_moments_μB": {"an_atom_of_its_crystal": {"r²SCAN": 0.0, "r²SCAN+rVV10": 0.1, "PBEsol": 0.0}}, "mean_charge_levels_over_the_valence_edge_eV": {"r²SCAN": {"+2/0": 1.41}, "r²SCAN+rVV10": {"+2/0": 1.4}, "PBEsol": {"+2/0": 1.22}, "HSE06": {"+2/0": 1.9}, "DD-PBE0": {"+2/0": 2.27}}, "methods_agree_on": {"the_stablest_charge": true, "the_sign_from_its_crystal": true, "the_sign_from_the_free_atom": true}, "by_charge": {"0": {"mean_from_its_crystal_eV": {"r²SCAN": -1.38, "r²SCAN+rVV10": -1.72, "PBEsol": -1.37}, "mean_from_the_free_atom_eV": {"r²SCAN": -3.4, "r²SCAN+rVV10": -3.92, "PBEsol": -3.48, "HSE06": -2.73, "DD-PBE0": -2.76}, "r²SCAN_lowest_sites": {"cell 1": {"from_its_crystal_eV": -1.41, "film's_bonds_changed": {"broken": {"Si–H": 1, "N–H": 1}, "made": {"Si–H": 2}}, "neighbours_Å": "H 2.33, H 2.57, H 2.75, N 2.85, N 2.97, N 3.06, N 3.34", "cell's_moment_μB": 0, "atoms_within_3.6_Å_of_the_guest_xyz": "H 0.64 0.34 -2.22; H -0.95 2.21 0.91; H -0.67 0.64 2.59; N 0.85 2.45 -1.17; N 2.58 0.57 1.37; N -1.81 -2.32 -0.83; N -1.69 -0.47 -2.84; N 0.46 -3.31 0.19; N 0.40 -2.30 -2.43; Si -0.30 0.44 -3.33; N -2.03 2.39 -1.30; Si -1.32 -2.13 -2.49; Si -0.50 2.92 -2.02"}, "cell 2": {"from_its_crystal_eV": -1.35, "film's_bonds_changed": {"broken": {"Si–Si": 1, "Si–N": 1, "N–H": 1}, "made": {"Si–H": 1}}, "neighbours_Å": "H 2.46, N 2.61, H 2.67, N 2.73, H 2.83, H 2.96, N 3.03, N 3.29, Si 3.36", "cell's_moment_μB": 0, "atoms_within_3.6_Å_of_the_guest_xyz": "H 1.84 -0.97 1.30; N 0.38 0.66 2.49; H -0.81 -2.24 1.22; N 1.36 2.29 0.58; H 2.60 -0.38 -1.07; H -0.64 2.16 -1.91; N -1.39 -1.81 -2.00; H 2.30 2.10 0.22; N 0.30 2.55 -1.82; N -2.93 0.40 1.44; Si -3.27 0.76 -0.25; Si 1.24 2.10 2.32; N -2.54 2.30 -0.71; Si 0.50 3.47 -0.37"}}}, "+2": {"mean_from_its_crystal_eV": {"r²SCAN": -1.6, "r²SCAN+rVV10": -1.94, "PBEsol": -1.59}, "mean_from_the_free_atom_eV": {"r²SCAN": -3.61, "r²SCAN+rVV10": -4.13, "PBEsol": -3.71, "HSE06": -3.24, "DD-PBE0": -3.28}, "r²SCAN_lowest_sites": {"cell 1": {"from_its_crystal_eV": -1.73, "charge_correction_in_that_eV": 1.14, "film's_bonds_changed": "none", "neighbours_Å": "H 2.44, H 2.66, H 2.75, N 2.87, N 2.99, N 3.03, N 3.21", "cell's_moment_μB": 0, "atoms_within_3.6_Å_of_the_guest_xyz": "H 0.66 0.80 -2.21; H -1.03 2.33 0.77; H -0.66 0.97 2.48; N -1.80 -2.02 -0.95; N 2.56 0.90 1.26; N 0.46 -2.99 0.07; N 0.43 -1.95 -2.52; N -1.65 -0.10 -2.89; N 0.77 3.08 -1.20; Si -1.30 -1.79 -2.60; Si -0.25 0.80 -3.38; Si -1.24 -3.33 0.11; N 2.67 -1.81 1.56"}, "cell 2": {"from_its_crystal_eV": -1.46, "charge_correction_in_that_eV": 1.11, "film's_bonds_changed": "none", "neighbours_Å": "H 2.53, H 2.77, H 2.84, H 2.84, N 2.89, H 2.94, N 2.94, Si 3.71", "cell's_moment_μB": 0, "atoms_within_3.6_Å_of_the_guest_xyz": "H 2.42 -0.21 -0.72; H 1.25 -1.98 1.46; H -1.16 -2.05 1.59; H -0.83 0.92 2.56; N -1.70 -1.68 -1.62; H -0.98 2.31 -1.54; N 1.12 2.54 0.98; N 0.15 0.78 2.84; N 0.00 2.61 -1.45; H 2.06 2.33 0.65; N 0.33 -0.87 -3.35; Si 0.17 3.59 -0.03"}}}}, "charges_with_no_value": {"+1": "In r²SCAN an electron lies in the film, away from the guest, in most or all of the cells."}, "notes_on_the_results": {"doubts": ["At charge +2 in cell 1, a site that was lower only by the film's own settling was passed over."]}, "run_times": ["the guest's starting places, by geometry alone, 2 runs: 16 to 17 s each on 4 vCPUs (AMD EPYC 9755).", "relaxations with a learned potential, and not DFT, 12 runs (125 atoms): 5 to 46 s each on one shared H100.", "relaxations at each charge, in r²SCAN at the searches' cutoff, in our DFT code, 2 runs (125 atoms): 49 to 78 s each on one H100.", "single points in r²SCAN, then r²SCAN+rVV10, then PBEsol, with the search for lower states, in our DFT code, 6 runs (124 to 125 atoms): 68 to 115 s each on 8 vCPUs (AMD EPYC, AMD EPYC 9755, Intel Xeon).", "single points in HSE06, then DD-PBE0, with the search for lower states, in our DFT code, 2 runs (124 atoms): 13 to 14 s each on one H200.", "relaxations at each charge, in r²SCAN at the searches' cutoff, in our DFT code (125 atoms): 114 s on 4 vCPUs (AMD EPYC 9755).", "relaxations of the film with the guest taken out, in r²SCAN at the searches' cutoff, in our DFT code, 4 runs (124 atoms): 137 to 197 s each on 4 vCPUs (AMD EPYC 9755).", "single points in r²SCAN, with the search for lower states, in our DFT code, 3 runs (124 atoms): 49 to 114 s each on 8 vCPUs (AMD EPYC 9755).", "single points in HSE06, then DD-PBE0, with the search for lower states, in our DFT code, 4 runs (125 atoms): 14 to 20 s each on one H100.", "the free atom in r²SCAN, in our DFT code (1 atoms): 441 s on 8 vCPUs (AMD EPYC).", "the free atom in r²SCAN+rVV10, in our DFT code (1 atoms): 303 s on 8 vCPUs (AMD EPYC).", "the free atom in PBEsol, in our DFT code (1 atoms): 15 s on 8 vCPUs (AMD EPYC).", "the free atom in HSE06, in our DFT code (1 atoms): 33 s on 8 vCPUs (AMD EPYC).", "the free atom in DD-PBE0, in our DFT code (1 atoms): 47 s on 8 vCPUs (AMD EPYC).", "the guest's own crystal, relaxed in r²SCAN, in our DFT code (1 atoms): 53 s on 8 vCPUs (AMD EPYC).", "the guest's own crystal, relaxed in r²SCAN+rVV10, in our DFT code (1 atoms): 241 s on 8 vCPUs (AMD EPYC).", "the guest's own crystal, relaxed in PBEsol, in our DFT code (1 atoms): 17 s on 8 vCPUs (AMD EPYC)."]}